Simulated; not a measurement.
{"formula": "Nb2FePdSn2", "space_group": "I-42d", "property": "Seebeck coefficient against doping and temperature", "of": {"carriers": "holes"}, "method": {"name": "Boltzmann equation at a constant relaxation time, on r²SCAN's bands with spin–orbit coupling", "program": "The DFT code and BoltzTraP2 26.3.1", "known_error": "In our tests on 18 doped crystals with gaps under 1 eV in r²SCAN, it missed 76 measured coefficients by 24 μV/K in the median, and nine in ten by under 100."}, "notes": ["BoltzTraP2 interpolated the bands from 133 k-points that symmetry leaves distinct, and misses further points near the edges by about 1 meV.", "In an intermetallic compound of a transition metal, HSE06 can make the gap far too wide.", "Each mass is that of one parabolic band with as many holes and the same conductivity or Seebeck coefficient. Those are of the holes alone, and count the undoped crystal's own among them.", "The values without an axis are for grains of all orientations side by side.", "While one sign of carrier conducts, the coefficient depends on how the relaxation time changes with energy, and not on its length. The second set of values has scattering in proportion to the density of states, which in doped crystals missed measurements by more, nearly always falling short, and sometimes had the wrong sign.", "Doping only moves the Fermi level in the static crystal's bands, which is crude at 10²¹ per cm³. Phonon drag and polarons are left out, and whether the crystal can be so doped or so heated isn't calculated.", "The remaining notes are on the crystal's structure and ground state.", "r²SCAN puts the magnetic metals Cr, Fe and Co too low in energy beside many of their compounds, so one that has been made can seem unstable, most of all where that element is among its competing phases.", "In an intermetallic compound, boride, carbide or silicide of a transition metal, the gap in r²SCAN can be too wide as well as too narrow."], "caution": "Some of these results are doubtful; see the notes after them.", "values": {"net_doping_per_cm3": [1e+18, 1e+19, 1e+20, 1e+21], "seebeck_coefficient_microvolt_per_K": {"300 K": [679, 480, 282, 95], "600 K": [321, 544, 356, 167], "900 K": [-66, 131, 388, 214]}, "seebeck_coefficient_with_scattering_by_density_of_states_microvolt_per_K": {"300 K": [656, 458, 262, 75], "600 K": [-24, 489, 316, 118], "900 K": [-239, -100, 314, 157]}, "seebeck_coefficient_by_axis_microvolt_per_K": {"a": {"300 K": [678, 480, 282, 94], "600 K": [380, 543, 353, 164], "900 K": [-7, 184, 387, 211]}, "c": {"300 K": [688, 491, 295, 124], "600 K": [-261, 552, 408, 225], "900 K": [-372, -246, 389, 271]}}, "conductivity_over_relaxation_time_1e18_per_ohm_m_s": {"300 K": [0.017, 0.17, 1.8, 18], "600 K": [0.03, 0.17, 1.7, 16], "900 K": [0.39, 0.4, 1.5, 14]}, "conductivity_over_relaxation_time_by_axis_1e18_per_ohm_m_s": {"a": {"300 K": [0.025, 0.25, 2.5, 25], "600 K": [0.041, 0.24, 2.4, 23], "900 K": [0.49, 0.52, 2.2, 20]}, "c": {"300 K": [0.0017, 0.017, 0.17, 2.0], "600 K": [0.0084, 0.022, 0.21, 2.4], "900 K": [0.19, 0.15, 0.27, 2.7]}}, "undoped_seebeck_coefficient_microvolt_per_K": {"600 K": -119, "900 K": -88}, "undoped_seebeck_coefficient_with_scattering_by_density_of_states_microvolt_per_K": {"600 K": -380, "900 K": -252}, "undoped_seebeck_coefficient_by_axis_microvolt_per_K": {"a": {"600 K": -41, "900 K": -30}, "c": {"600 K": -554, "900 K": -382}}, "undoped_conductivity_over_relaxation_time_1e18_per_ohm_m_s": {"600 K": 0.028, "900 K": 0.4}, "undoped_conductivity_over_relaxation_time_by_axis_1e18_per_ohm_m_s": {"a": {"600 K": 0.035, "900 K": 0.5}, "c": {"600 K": 0.013, "900 K": 0.2}}, "undoped_carriers_of_each_sign_per_cm3": {"600 K": 6.5e+17, "900 K": 1e+19}, "fermi_level_below_the_valence_band_top_eV": {"300 K": [-0.14, -0.08, -0.02, 0.08], "600 K": [-0.32, -0.22, -0.09, 0.05], "900 K": [-0.36, -0.33, -0.19, 0.01]}, "conductivity_mass_in_electron_masses": {"300 K": [1.6, 1.6, 1.6, 1.6], "600 K": [1.7, 1.7, 1.7, 1.8], "900 K": [1.9, 1.9, 1.9, 2.0]}, "seebeck_mass_in_electron_masses": {"300 K": [4.2, 4.2, 4.1, 3.4], "600 K": [3.7, 3.7, 3.7, 3.6], "900 K": [3.6, 3.6, 3.6, 3.6]}, "highest_power_factor_over_relaxation_time_1e10_W_per_m_K2_s": {"300 K": 19, "600 K": 45, "900 K": 66}, "doping_at_that_power_factor_per_cm3": {"300 K": 4e+20, "600 K": 1e+21, "900 K": 1e+21}, "seebeck_coefficient_at_that_power_factor_microvolt_per_K": {"300 K": 165, "600 K": 167, "900 K": 214}, "gap_of_these_bands_eV": 0.65}, "structure": {"cell": {"a": 6.101, "c": 12.091}, "sites": [["Nb", "8d", 0.2289, 0.25, 0.125], ["Fe", "4a", 0, 0, 0], ["Pd", "4b", 0, 0, 0.5], ["Sn", "8d", 0.7554, 0.25, 0.125]], "relaxed_in": "r²SCAN", "starting_structure": "a calculated one from the Open Quantum Materials Database"}, "ground_state": {"method": "r²SCAN", "program": "dft", "energy_above_hull_meV_per_atom": 48, "magnetic_order": "none"}, "notes_on_the_results": {"notes": ["The undoped crystal's own electrons and holes change the coefficient by 10 μV/K or more up to 10¹⁹ per cm³ at 600 K and up to 10²⁰ at 900 K, and the second set's often at heavier doping and lower temperature too. Those values, of which some even have their sign reversed, hang on the gap, and on giving electrons and holes the same relaxation time. HSE06 gives these bands a gap of 0.81 eV.", "The bands have a gap of 0.65 eV, against a gap of 0.66 eV without spin–orbit coupling.", "Within 0.3 eV of their top, the valence bands have maxima at the zone-boundary point k = (0.5, 0.5, 0.5) (one valley), at the zone-boundary point k = (0.5, 0.5, 0) (one valley, 0.01 eV lower), at Γ (one valley, 0.09 eV lower), at the zone-boundary point k = (0.5, 0.5, 0.5) (one valley, 0.18 eV lower) and further off at other points. Here k is in the reciprocal axes of the conventional cell. Valleys with a barrier of under 15 meV between them count as one.", "The undoped values hang on the gap, and the coefficient above all on the assumption that electrons and holes have the same relaxation time. At 300 K the gap is too wide for the sums to give them.", "The highest power factor is sought among the dopings of 10¹⁷ to 10²¹ per cm³ that give the coefficient the carriers' own sign, and leave the Fermi level within 0.5 eV of the gap. At 600 and 900 K it is still rising at one of those limits."]}, "run_times": {"this_property": ["r²SCAN+SOC single point with band energies, 3 runs (12 atoms, 75 k-points): from 28 s (bands at 44 k-points) to 49 s (bands at 98 k-points) on 16 vCPUs, summing to 1.9 min.", "BoltzTraP2, band interpolation and Boltzmann transport (12 atoms, 38 bands, 133 irreducible k-points): 10 s on 4 vCPUs (AMD EPYC).", "BoltzTraP2, band interpolation and search for valleys (12 atoms, 38 bands, 133 irreducible k-points): 3 s on 4 vCPUs (AMD EPYC).", "Together these used 31 vCPU-minutes."]}}